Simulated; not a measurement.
{"formula": "ZrIr5", "space_group": "Cmmm", "property": "relaxed structure and formation energy", "method": {"name": "r²SCAN", "program": "dft", "known_error": "On alloys and other crystals with few anions or none in our tests, it missed measured formation enthalpies by 0.05 eV per atom and volumes by 1.5% on average. Its competing phases and elements may have used any of our builds. Put on one zero, their energies agreed within 0.13 meV per atom in nine of ten, but about one magnetic run in fifty ended in another state."}, "notes": ["A learned potential took the relaxation's first steps, and DFT finished it. No distortion of lower symmetry was looked for, except any that an order of spins or orbitals brings, so the crystal may be unstable against one.", "The values with spin–orbit coupling rest on a further run, with no atom moved. All the others leave it out.", "The hull is built from a list of measured and predicted phases of these elements, in the same method. Most of those were relaxed by a learned potential and then loosely by DFT, which in a few left the potential's cell as it was.", "In our tests the cohesive energies of 22 transition metals missed by 0.4 eV per atom on average, and a compound carries its elements' errors in proportion.", "The states at the Fermi level are averaged over about 0.1 eV.", "A label such as Ir1 counts that element's sites, in the structure's order.", "The formation energy is relative to ω-Zr (lower in r²SCAN than its usual form) and fcc Ir.", "Our list of phases has no other structure of this formula, so none was compared."], "values": {"formation_energy_eV_per_atom": -0.471, "energy_above_hull_meV_per_atom": 63, "cohesive_energy_eV_per_atom": 7.36, "band_gap_eV": 0.0, "states_at_fermi_level_per_eV_per_atom": 0.87, "unenhanced_sommerfeld_coefficient_mJ_per_K2_per_mol_of_atoms": 2.06, "density_g_per_cm3": 19.27, "volume_Å3_per_atom": 15.11, "magnetic_order": "none", "formation_energy_with_spin_orbit_eV_per_atom": -0.469, "band_gap_with_spin_orbit_eV": 0.0, "states_at_fermi_level_with_spin_orbit_per_eV_per_atom": 0.88, "dimensions_of_bonding": 3, "is_polar": false, "nearest_neighbours_Å": {"Ir–Ir": 2.69, "Zr–Ir": 2.76}, "neighbours": {"Zr": "12 Ir (4 at 2.76, 4 at 2.79 and 4 at 2.83 Å) [cuboctahedron]", "Ir1": "4 Zr at 2.76 Å and 8 Ir (4 at 2.79 and 4 at 2.83 Å) [cuboctahedron]", "Ir2": "10 Ir at 2.73 to 2.79 Å and 2 Zr at 2.79 Å [cuboctahedron]", "Ir3": "10 Ir at 2.69 to 2.83 Å and 2 Zr at 2.83 Å [cuboctahedron]"}, "shortest_distances_of_other_pairs_Å": {"Zr–Zr": 3.9}, "lowest_mixture_of_other_formulas": [{"formula": "ZrIr3", "space_group": "Pm-3m", "share_of_atoms": 0.667, "formation_energy_eV_per_atom": -0.802, "structure_is_from": "the Materials Project"}, {"formula": "Ir", "share_of_atoms": 0.333}], "energy_above_that_mixture_meV_per_atom": 63}, "structure": {"cell": {"a": 3.913, "b": 11.87, "c": 3.904}, "sites": [["Zr", "2a", 0, 0, 0], ["Ir", "2c", 0.5, 0, 0.5], ["Ir", "4i", 0, 0.3326, 0], ["Ir", "4j", 0, 0.1724, 0.5]], "relaxed_in": "r²SCAN", "before_relaxation": {"source": "a calculated one from the Alexandria database", "space_group": "Cmmm", "cell": {"a": 3.941, "b": 11.962, "c": 3.929}, "sites": [["Zr", "2a", 0, 0, 0], ["Ir", "2c", 0.5, 0, 0.5], ["Ir", "4i", 0, 0.3325, 0], ["Ir", "4j", 0, 0.1724, 0.5]]}}, "notes_on_the_results": {"notes": ["No lower state came from starting with parallel or opposed spins."]}, "run_times": {"relaxation_and_ground_state": ["The learned potential PET-MAD, first guess at the structure, which DFT may not use (6 atoms): 14 s on 4 vCPUs (AMD EPYC).", "r²SCAN single point, 12 runs: from 7 s (6 atoms, 324 k-points, light settings) to 52 s (12 atoms, 200 k-points, spin-polarised, light settings) on 4 vCPUs (Intel Xeon), summing to 4.0 min.", "r²SCAN relaxation (6 atoms, 400 k-points, 5 steps): 21 s on 4 vCPUs (Intel Xeon).", "r²SCAN relaxation (6 atoms, 972 k-points, 4 steps): 8 s on 16 vCPUs (AMD EPYC).", "r²SCAN single point with band energies (6 atoms, 480 k-points, bands at 375 k-points): 6 s on 16 vCPUs (AMD EPYC).", "r²SCAN single point with density of states (6 atoms, 192 k-points, 1,536-point k-mesh for the density of states): 12 s on 4 vCPUs (Intel Xeon).", "r²SCAN+SOC single point with density of states (6 atoms, 192 k-points, 1,536-point k-mesh for the density of states): 27 s on 16 vCPUs (Intel Xeon).", "Together these used 30 vCPU-minutes."]}}